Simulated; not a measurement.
{"series": "HfO2 with n V on cation sites and n N on anion sites, in a cell of 32 formula units, stress-free", "what_changes": "the number n", "about": "These values are gathered from the members' own records, and the series may have further members that aren't given here. A pair of members is compared in the methods that have both. The methods disagree on it if two put it in opposite orders, each by more than any stated margin, and it's otherwise too close to tell if one is within that margin. Signs are counted likewise. A percentage is null where the mean size is within the margin. Agreement between methods doesn't show that they're right.", "quantities": [{"quantity": "the monoclinic (P2₁/c) phase's energy over the polar phase's, in meV per formula unit", "methods_and_checks": ["DFT, from structures that the learned potential PET-MAD proposed. Each semilocal functional has its own relaxations, and any other method is a single point on those of r²SCAN+rVV10. The nearest checks against measurements follow, for r²SCAN+rVV10. The tetragonal phase's energy over the monoclinic's at 0 K, against the heats of that change in hot HfO2 and ZrO2: 28% too high on 2 values (mark 30%); the change is 98% off. This missed our marks. Whether the dopants with which one lab found a high remanent polarisation (Y, La, Sr, Ba, Nd, Sm and Er) favour polar over monoclinic HfO2, at 6.25%, more than those with a low one (Al, Ga, In, Mg, Co and Ni): 42 of 42 pairs go the right way. This met our marks. The order within either group wasn't tested. Which way HfO2's phases move with more Y, Sr, Ba, Mg or Ce, against experiment: 5 of 6 go the right way. This met our marks. The wrong one is Mg's."], "members": [{"member": "n = 0 (Hf32O64)", "r²SCAN+rVV10": -44.2, "r²SCAN": -61.7, "PBEsol": -60.8, "LDA": -49.6, "HSE06": -69.3, "RPA@r²SCAN": -45.1}, {"member": "n = 1 (Hf31VO63N)", "r²SCAN+rVV10": -45.1, "r²SCAN": -61.6, "PBEsol": -61.9, "LDA": -50.7, "HSE06": -69.5}, {"member": "n = 2 (Hf30V2O62N2)", "r²SCAN+rVV10": -49.0, "r²SCAN": -64.7, "PBEsol": -65.9, "LDA": -54.6, "HSE06": -73.7}, {"member": "n = 4 (Hf28V4O60N4)", "r²SCAN+rVV10": -28.3, "r²SCAN": -38.5, "PBEsol": -46.1, "LDA": -44.1, "HSE06": -42.8}], "agreement": {"margin": 2.0, "all methods": {"on_each_member's_sign": {"agree": 4, "disagree": 0}, "on_each_pair's_order": {"agree": 5, "disagree": 0, "too_close_to_tell": 1}}, "r²SCAN against r²SCAN+rVV10": {"on_each_member's_sign": {"agree": 4, "disagree": 0}, "on_each_pair's_order": {"agree": 5, "disagree": 0, "too_close_to_tell": 1}, "mean_difference": -15.0, "mean_absolute_difference_as_percent_of_the_mean_size": 36.0, "mean_absolute_difference_in_changes_between_members_as_percent_of_their_mean_size": 36.0}, "PBEsol against r²SCAN+rVV10": {"on_each_member's_sign": {"agree": 4, "disagree": 0}, "on_each_pair's_order": {"agree": 5, "disagree": 0, "too_close_to_tell": 1}, "mean_difference": -17.0, "mean_absolute_difference_as_percent_of_the_mean_size": 40.9, "mean_absolute_difference_in_changes_between_members_as_percent_of_their_mean_size": 5.9}, "LDA against r²SCAN+rVV10": {"on_each_member's_sign": {"agree": 4, "disagree": 0}, "on_each_pair's_order": {"agree": 5, "disagree": 0, "too_close_to_tell": 1}, "mean_difference": -8.1, "mean_absolute_difference_as_percent_of_the_mean_size": 19.4, "mean_absolute_difference_in_changes_between_members_as_percent_of_their_mean_size": 49.5}, "HSE06 against r²SCAN+rVV10": {"on_each_member's_sign": {"agree": 4, "disagree": 0}, "on_each_pair's_order": {"agree": 5, "disagree": 0, "too_close_to_tell": 1}, "mean_difference": -22.2, "mean_absolute_difference_as_percent_of_the_mean_size": 53.2, "mean_absolute_difference_in_changes_between_members_as_percent_of_their_mean_size": 51.0}}}, {"quantity": "the tetragonal (P4₂/nmc) phase's energy over the polar phase's, in meV per formula unit", "methods_and_checks": ["DFT, from structures that the learned potential PET-MAD proposed. Each semilocal functional has its own relaxations, and any other method is a single point on those of r²SCAN+rVV10. The nearest checks against measurements follow, for r²SCAN+rVV10. The tetragonal phase's energy over the monoclinic's at 0 K, against the heats of that change in hot HfO2 and ZrO2: 28% too high on 2 values (mark 30%); the change is 98% off. This missed our marks. Whether the dopants with which one lab found a high remanent polarisation (Y, La, Sr, Ba, Nd, Sm and Er) favour polar over monoclinic HfO2, at 6.25%, more than those with a low one (Al, Ga, In, Mg, Co and Ni): 42 of 42 pairs go the right way. This met our marks. The order within either group wasn't tested. Which way HfO2's phases move with more Y, Sr, Ba, Mg or Ce, against experiment: 5 of 6 go the right way. This met our marks. The wrong one is Mg's."], "members": [{"member": "n = 0 (Hf32O64)", "r²SCAN+rVV10": 81.3, "r²SCAN": 82.7, "PBEsol": 75.3, "LDA": 68.3, "HSE06": 77.2, "RPA@r²SCAN": 74.4}, {"member": "n = 1 (Hf31VO63N)", "note": "Its own record lists a doubt. The cell that is listed as tetragonal is so only on average. It has distorted with the cell's own period, and only 35% of the Hf and Zr that could have eight bonds keep them. An undistorted tetragonal phase would lie higher.", "r²SCAN+rVV10": 59.3, "r²SCAN": 56.0, "PBEsol": 51.9, "LDA": 53.7, "HSE06": 50.8}, {"member": "n = 2 (Hf30V2O62N2)", "r²SCAN+rVV10": 37.6, "r²SCAN": 37.4, "PBEsol": 34.3, "LDA": 34.0, "HSE06": 35.1}, {"member": "n = 4 (Hf28V4O60N4)", "note": "Its own record lists a doubt. The cell that is listed as tetragonal is so only on average. It has distorted with the cell's own period, and only 43% of the Hf and Zr that could have eight bonds keep them. An undistorted tetragonal phase would lie higher.", "r²SCAN+rVV10": 5.9, "r²SCAN": 9.1, "PBEsol": 5.2, "LDA": 0.6, "HSE06": 10.9}], "agreement": {"margin": 2.0, "all methods": {"on_each_member's_sign": {"agree": 3, "disagree": 0, "too_close_to_tell": 1}, "on_each_pair's_order": {"agree": 6, "disagree": 0}}, "r²SCAN against r²SCAN+rVV10": {"on_each_member's_sign": {"agree": 4, "disagree": 0}, "on_each_pair's_order": {"agree": 6, "disagree": 0}, "mean_difference": 0.275, "mean_absolute_difference_as_percent_of_the_mean_size": 4.4, "mean_absolute_difference_in_changes_between_members_as_percent_of_their_mean_size": 8.5}, "PBEsol against r²SCAN+rVV10": {"on_each_member's_sign": {"agree": 4, "disagree": 0}, "on_each_pair's_order": {"agree": 6, "disagree": 0}, "mean_difference": -4.35, "mean_absolute_difference_as_percent_of_the_mean_size": 9.5, "mean_absolute_difference_in_changes_between_members_as_percent_of_their_mean_size": 9.2}, "LDA against r²SCAN+rVV10": {"on_each_member's_sign": {"agree": 3, "disagree": 0, "too_close_to_tell": 1}, "on_each_pair's_order": {"agree": 6, "disagree": 0}, "mean_difference": -6.87, "mean_absolute_difference_as_percent_of_the_mean_size": 14.9, "mean_absolute_difference_in_changes_between_members_as_percent_of_their_mean_size": 11.5}, "HSE06 against r²SCAN+rVV10": {"on_each_member's_sign": {"agree": 4, "disagree": 0}, "on_each_pair's_order": {"agree": 6, "disagree": 0}, "mean_difference": -2.52, "mean_absolute_difference_as_percent_of_the_mean_size": 10.9, "mean_absolute_difference_in_changes_between_members_as_percent_of_their_mean_size": 17.0}}}, {"quantity": "the polar phase's gap, in eV", "methods_and_checks": ["DFT, from structures that the learned potential PET-MAD proposed. Each semilocal functional has its own relaxations, and any other method is a single point on those of r²SCAN+rVV10. The gap counts a defect's level. The nearest checks against measurements follow. The HSE06 gap, against a film of Hf0.5Zr0.5O2: 6% too high on 1 value (mark 10%). This met our marks."], "members": [{"member": "n = 0 (Hf32O64)", "r²SCAN+rVV10": 4.98, "r²SCAN": 4.98, "PBEsol": 4.38, "LDA": 4.37, "HSE06": 6.14, "G₀W₀@r²SCAN": 6.47}, {"member": "n = 1 (Hf31VO63N)", "r²SCAN+rVV10": 2.37, "r²SCAN": 2.39, "PBEsol": 2.05, "LDA": 2.17, "HSE06": 3.74}, {"member": "n = 2 (Hf30V2O62N2)", "r²SCAN+rVV10": 2.31, "r²SCAN": 2.34, "PBEsol": 1.98, "LDA": 2.09, "HSE06": 3.69}, {"member": "n = 4 (Hf28V4O60N4)", "r²SCAN+rVV10": 2.39, "r²SCAN": 2.42, "PBEsol": 2.1, "LDA": 1.97, "HSE06": 3.66}], "agreement": {"margin": 0.03, "all methods": {"on_each_member's_sign": {"agree": 4, "disagree": 0}, "on_each_pair's_order": {"agree": 4, "disagree": 2}}, "r²SCAN against r²SCAN+rVV10": {"on_each_member's_sign": {"agree": 4, "disagree": 0}, "on_each_pair's_order": {"agree": 5, "disagree": 0, "too_close_to_tell": 1}, "mean_difference": 0.02, "mean_absolute_difference_as_percent_of_the_mean_size": 0.7, "mean_absolute_difference_in_changes_between_members_as_percent_of_their_mean_size": 1.2}, "PBEsol against r²SCAN+rVV10": {"on_each_member's_sign": {"agree": 4, "disagree": 0}, "on_each_pair's_order": {"agree": 5, "disagree": 0, "too_close_to_tell": 1}, "mean_difference": -0.385, "mean_absolute_difference_as_percent_of_the_mean_size": 12.8, "mean_absolute_difference_in_changes_between_members_as_percent_of_their_mean_size": 11.7}, "LDA against r²SCAN+rVV10": {"on_each_member's_sign": {"agree": 4, "disagree": 0}, "on_each_pair's_order": {"agree": 4, "disagree": 1, "too_close_to_tell": 1}, "mean_difference": -0.363, "mean_absolute_difference_as_percent_of_the_mean_size": 12.0, "mean_absolute_difference_in_changes_between_members_as_percent_of_their_mean_size": 17.8}, "HSE06 against r²SCAN+rVV10": {"on_each_member's_sign": {"agree": 4, "disagree": 0}, "on_each_pair's_order": {"agree": 4, "disagree": 0, "too_close_to_tell": 2}, "mean_difference": 1.29, "mean_absolute_difference_as_percent_of_the_mean_size": 43.0, "mean_absolute_difference_in_changes_between_members_as_percent_of_their_mean_size": 9.5}}}, {"quantity": "the barrier to uniform reversal by the tetragonal structure, in meV per formula unit", "methods_and_checks": ["DFT, from structures that the learned potential PET-MAD proposed. Each semilocal functional has its own relaxations, and any other method is a single point on those of r²SCAN+rVV10. A barrier is its top over the starting state, so it leaves out the larger climb from any lower structure on the way. Barriers have no measured values. The nearest checks against measurements follow, for r²SCAN+rVV10. The steepest slope of a uniform reversal's energy against its polarisation, on the route where it's least, against the coercive fields along c of (111) HfO2 films with Ce, Y or Zr: 7.7 times as large on 5 values (mark 50%). This missed our marks. Films switch by nuclei and moving walls."], "members": [{"member": "n = 0 (Hf32O64)", "r²SCAN+rVV10": 85.6, "r²SCAN": 84.6, "PBEsol": 79.8, "LDA": 78.9, "HSE06": 80.2, "RPA@r²SCAN": 83.9}, {"member": "n = 1 (Hf31VO63N)", "r²SCAN+rVV10": 80.9, "r²SCAN": 75.6, "PBEsol": 76.2, "LDA": 82.9, "HSE06": 73.4}, {"member": "n = 2 (Hf30V2O62N2)", "r²SCAN+rVV10": 75.6, "r²SCAN": 72.9, "PBEsol": 70.8, "LDA": 77.1, "HSE06": 71.2}, {"member": "n = 4 (Hf28V4O60N4)", "r²SCAN+rVV10": 83.4, "r²SCAN": 82.5, "PBEsol": 77.0, "LDA": 75.8, "HSE06": 90.5}], "agreement": {"margin": 2.0, "all methods": {"on_each_member's_sign": {"agree": 4, "disagree": 0}, "on_each_pair's_order": {"agree": 1, "disagree": 3, "too_close_to_tell": 2}}, "r²SCAN against r²SCAN+rVV10": {"on_each_member's_sign": {"agree": 4, "disagree": 0}, "on_each_pair's_order": {"agree": 6, "disagree": 0}, "mean_difference": -2.48, "mean_absolute_difference_as_percent_of_the_mean_size": 3.0, "mean_absolute_difference_in_changes_between_members_as_percent_of_their_mean_size": 45.8}, "PBEsol against r²SCAN+rVV10": {"on_each_member's_sign": {"agree": 4, "disagree": 0}, "on_each_pair's_order": {"agree": 5, "disagree": 0, "too_close_to_tell": 1}, "mean_difference": -5.43, "mean_absolute_difference_as_percent_of_the_mean_size": 6.7, "mean_absolute_difference_in_changes_between_members_as_percent_of_their_mean_size": 18.8}, "LDA against r²SCAN+rVV10": {"on_each_member's_sign": {"agree": 4, "disagree": 0}, "on_each_pair's_order": {"agree": 2, "disagree": 2, "too_close_to_tell": 2}, "mean_difference": -2.7, "mean_absolute_difference_as_percent_of_the_mean_size": 5.5, "mean_absolute_difference_in_changes_between_members_as_percent_of_their_mean_size": 113.8}, "HSE06 against r²SCAN+rVV10": {"on_each_member's_sign": {"agree": 4, "disagree": 0}, "on_each_pair's_order": {"agree": 5, "disagree": 1}, "mean_difference": -2.55, "mean_absolute_difference_as_percent_of_the_mean_size": 7.5, "mean_absolute_difference_in_changes_between_members_as_percent_of_their_mean_size": 137.8}}}, {"quantity": "the barrier to uniform reversal across the cation planes, in meV per formula unit", "methods_and_checks": ["DFT, from structures that the learned potential PET-MAD proposed. Each semilocal functional has its own relaxations, and any other method is a single point on those of r²SCAN+rVV10. A barrier is its top over the starting state, so it leaves out the larger climb from any lower structure on the way. Barriers have no measured values. The nearest checks against measurements follow, for r²SCAN+rVV10. The steepest slope of a uniform reversal's energy against its polarisation, on the route where it's least, against the coercive fields along c of (111) HfO2 films with Ce, Y or Zr: 7.7 times as large on 5 values (mark 50%). This missed our marks. Films switch by nuclei and moving walls."], "members": [{"member": "n = 0 (Hf32O64)", "r²SCAN+rVV10": 167.7, "r²SCAN": 182.0, "PBEsol": 170.5, "LDA": 166.2, "HSE06": 200.1, "RPA@r²SCAN": 180.2}, {"member": "n = 1 (Hf31VO63N)", "r²SCAN+rVV10": 159.6, "r²SCAN": 174.5, "PBEsol": 161.6, "LDA": 156.6, "HSE06": 192.0}, {"member": "n = 2 (Hf30V2O62N2)", "r²SCAN+rVV10": 149.5, "r²SCAN": 165.3, "PBEsol": 148.5, "LDA": 141.1, "HSE06": 181.1}, {"member": "n = 4 (Hf28V4O60N4)", "note": "No value, as the reversed state distorted past our own limits for counting it as that phase, or changed its variant."}], "agreement": {"margin": 2.0, "all methods": {"on_each_member's_sign": {"agree": 3, "disagree": 0}, "on_each_pair's_order": {"agree": 3, "disagree": 0}}, "r²SCAN against r²SCAN+rVV10": {"on_each_member's_sign": {"agree": 3, "disagree": 0}, "on_each_pair's_order": {"agree": 3, "disagree": 0}, "mean_difference": 15.0, "mean_absolute_difference_as_percent_of_the_mean_size": 9.4, "mean_absolute_difference_in_changes_between_members_as_percent_of_their_mean_size": 8.2}, "PBEsol against r²SCAN+rVV10": {"on_each_member's_sign": {"agree": 3, "disagree": 0}, "on_each_pair's_order": {"agree": 3, "disagree": 0}, "mean_difference": 1.27, "mean_absolute_difference_as_percent_of_the_mean_size": 1.2, "mean_absolute_difference_in_changes_between_members_as_percent_of_their_mean_size": 20.9}, "LDA against r²SCAN+rVV10": {"on_each_member's_sign": {"agree": 3, "disagree": 0}, "on_each_pair's_order": {"agree": 3, "disagree": 0}, "mean_difference": -4.3, "mean_absolute_difference_as_percent_of_the_mean_size": 2.7, "mean_absolute_difference_in_changes_between_members_as_percent_of_their_mean_size": 37.9}, "HSE06 against r²SCAN+rVV10": {"on_each_member's_sign": {"agree": 3, "disagree": 0}, "on_each_pair's_order": {"agree": 3, "disagree": 0}, "mean_difference": 32.1, "mean_absolute_difference_as_percent_of_the_mean_size": 20.2, "mean_absolute_difference_in_changes_between_members_as_percent_of_their_mean_size": 4.4}}}, {"quantity": "the barrier on the lowest free path found, in meV per formula unit", "methods_and_checks": ["DFT, from structures that the learned potential PET-MAD proposed. Each semilocal functional has its own relaxations, and any other method is a single point on those of r²SCAN+rVV10. A barrier is its top over the starting state, so it leaves out the larger climb from any lower structure on the way. On a free path the rows of atoms needn't reverse in step, so its barrier depends on the cell's size. The main method is r²SCAN+rVV10. The other methods have only the saddle that is highest in the main one. Barriers have no measured values. The nearest checks against measurements follow, for r²SCAN+rVV10. The steepest slope of a uniform reversal's energy against its polarisation, on the route where it's least, against the coercive fields along c of (111) HfO2 films with Ce, Y or Zr: 7.7 times as large on 5 values (mark 50%). This missed our marks. Films switch by nuclei and moving walls."], "members": [{"member": "n = 0 (Hf32O64)", "r²SCAN+rVV10": 60.9, "r²SCAN": 65.4, "PBEsol": 60.0, "LDA": 59.7}, {"member": "n = 1 (Hf31VO63N)", "r²SCAN+rVV10": 60.2, "PBEsol": 58.7, "LDA": 57.1}, {"member": "n = 2 (Hf30V2O62N2)", "note": "Its own record lists a doubt. On the free path HSE06 has only a point at the r²SCAN+rVV10 top, and is much lower there. Its own top may lie elsewhere on that path and be higher. The free path's top lies at 1.13 eV a cell in PET-MAD and 1.95 in r²SCAN+rVV10, where an atom has moved 0.23 Å from the path. So the search is a poor guide here, and it wasn't tested that this saddle still joins the two states.", "r²SCAN+rVV10": 60.8, "r²SCAN": 39.5, "PBEsol": 59.3, "LDA": 48.8, "HSE06": 27.6}, {"member": "n = 4 (Hf28V4O60N4)", "note": "Not every route had a reversed state to search towards.", "r²SCAN+rVV10": 60.3, "r²SCAN": 58.0, "PBEsol": 54.2, "LDA": 57.8, "HSE06": 58.3}]}, {"quantity": "the polarisation that reverses by the tetragonal structure, in μC/cm²", "methods_and_checks": ["DFT, from structures that the learned potential PET-MAD proposed. Each semilocal functional has its own relaxations, and any other method is a single point on those of r²SCAN+rVV10. The nearest checks against measurements follow, for r²SCAN+rVV10. The polarisation by the tetragonal route, against spontaneous ones inferred from Y-doped HfO2 films: 12% off on 3 values (mark 20%). This met our marks. That polarisation, against √3 times the remanent one of (111) HfO2 films with Ce, Y or Zr: 2.1 times as large on 5 values (mark 20%); the changes are 46% off; 2 of 2 go the right way. This missed our marks. A remanent value counts only the part of a film that is polar and switches."], "members": [{"member": "n = 0 (Hf32O64)", "r²SCAN+rVV10": 53.9, "r²SCAN": 52.2, "PBEsol": 54.4, "LDA": 56.9}, {"member": "n = 1 (Hf31VO63N)", "r²SCAN+rVV10": 51.8, "r²SCAN": 49.5, "PBEsol": 52.3, "LDA": 55.5}, {"member": "n = 2 (Hf30V2O62N2)", "r²SCAN+rVV10": 49.9, "r²SCAN": 47.4, "PBEsol": 50.6, "LDA": 54.8}, {"member": "n = 4 (Hf28V4O60N4)", "r²SCAN+rVV10": 39.2, "r²SCAN": 35.9, "PBEsol": 40.0, "LDA": 44.9}], "agreement": {"margin": 0.3, "all methods": {"on_each_member's_sign": {"agree": 4, "disagree": 0}, "on_each_pair's_order": {"agree": 6, "disagree": 0}}, "r²SCAN against r²SCAN+rVV10": {"on_each_member's_sign": {"agree": 4, "disagree": 0}, "on_each_pair's_order": {"agree": 6, "disagree": 0}, "mean_difference": -2.45, "mean_absolute_difference_as_percent_of_the_mean_size": 5.0, "mean_absolute_difference_in_changes_between_members_as_percent_of_their_mean_size": 10.9}, "PBEsol against r²SCAN+rVV10": {"on_each_member's_sign": {"agree": 4, "disagree": 0}, "on_each_pair's_order": {"agree": 6, "disagree": 0}, "mean_difference": 0.625, "mean_absolute_difference_as_percent_of_the_mean_size": 1.3, "mean_absolute_difference_in_changes_between_members_as_percent_of_their_mean_size": 2.4}, "LDA against r²SCAN+rVV10": {"on_each_member's_sign": {"agree": 4, "disagree": 0}, "on_each_pair's_order": {"agree": 6, "disagree": 0}, "mean_difference": 4.32, "mean_absolute_difference_as_percent_of_the_mean_size": 8.9, "mean_absolute_difference_in_changes_between_members_as_percent_of_their_mean_size": 20.2}}}, {"quantity": "the polarisation that reverses across the cation planes, in μC/cm²", "methods_and_checks": ["DFT, from structures that the learned potential PET-MAD proposed. Each semilocal functional has its own relaxations, and any other method is a single point on those of r²SCAN+rVV10. The nearest checks against measurements follow, for r²SCAN+rVV10. The polarisation by the tetragonal route, against spontaneous ones inferred from Y-doped HfO2 films: 12% off on 3 values (mark 20%). This met our marks. That polarisation, against √3 times the remanent one of (111) HfO2 films with Ce, Y or Zr: 2.1 times as large on 5 values (mark 20%); the changes are 46% off; 2 of 2 go the right way. This missed our marks. A remanent value counts only the part of a film that is polar and switches."], "members": [{"member": "n = 0 (Hf32O64)", "r²SCAN+rVV10": 68.2, "r²SCAN": 69.3, "PBEsol": 67.7, "LDA": 67.4}, {"member": "n = 1 (Hf31VO63N)", "r²SCAN+rVV10": 69.7, "r²SCAN": 71.5, "PBEsol": 69.4, "LDA": 67.7}, {"member": "n = 2 (Hf30V2O62N2)", "r²SCAN+rVV10": 71.6, "r²SCAN": 73.8, "PBEsol": 71.2, "LDA": 67.9}, {"member": "n = 4 (Hf28V4O60N4)", "note": "No value, as the reversed state distorted past our own limits for counting it as that phase, or changed its variant."}], "agreement": {"margin": 0.3, "all methods": {"on_each_member's_sign": {"agree": 3, "disagree": 0}, "on_each_pair's_order": {"agree": 1, "disagree": 0, "too_close_to_tell": 2}}, "r²SCAN against r²SCAN+rVV10": {"on_each_member's_sign": {"agree": 3, "disagree": 0}, "on_each_pair's_order": {"agree": 3, "disagree": 0}, "mean_difference": 1.7, "mean_absolute_difference_as_percent_of_the_mean_size": 2.4, "mean_absolute_difference_in_changes_between_members_as_percent_of_their_mean_size": 32.4}, "PBEsol against r²SCAN+rVV10": {"on_each_member's_sign": {"agree": 3, "disagree": 0}, "on_each_pair's_order": {"agree": 3, "disagree": 0}, "mean_difference": -0.4, "mean_absolute_difference_as_percent_of_the_mean_size": 0.6, "mean_absolute_difference_in_changes_between_members_as_percent_of_their_mean_size": 5.9}, "LDA against r²SCAN+rVV10": {"on_each_member's_sign": {"agree": 3, "disagree": 0}, "on_each_pair's_order": {"agree": 1, "disagree": 0, "too_close_to_tell": 2}, "mean_difference": -2.17, "mean_absolute_difference_as_percent_of_the_mean_size": 3.1, "mean_absolute_difference_in_changes_between_members_as_percent_of_their_mean_size": 85.3}}}]}